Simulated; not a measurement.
{"formula": "CuAlP2Se6", "space_group": "R3", "property": "point defect", "of": {"defect": "As on Se's site", "site": ["Se", "9b", 0.0252, 0.6497, 0.9774]}, "method": {"name": "r²SCAN+rVV10 supercell at one k-point, searched from several starting structures in PBEsol, corrected for its size, and set against HSE06's band edges", "program": "VASP 6.6.1, with our DFT code for the band edges and the permittivity, and pydefect 0.10.1 for the correction", "known_error": "Twenty-four acceptors' levels were 0.26 eV from measured ones on average, and mostly too deep; formation energies were 0.5 eV off for Schottky and Frenkel pairs, nearly all in halides, and a like calculation of neutral oxygen vacancies was 0.8 eV off."}, "notes": ["Charges from +1 to −1 were calculated, in a supercell of 50 atoms whose images lie 9.9 Å apart. There, at one mean-value k-point, away from Γ, VASP relaxed eleven defect structures with PBEsol, and then, with r²SCAN+rVV10, the best at each charge that the defect held. A relaxation stops, often at its first step in the second functional, once it is predicted to gain under 4 meV more in the first or 8 meV in the second, and that gain is counted. One that runs out of steps may have up to 50 meV left. The size correction (after Kumagai and Oba) uses a static permittivity of 5.6 to 12.8 by axis. Of two sites it is on the one that is lowest at a charge of −1, by 0.22 eV in PBEsol. Its other charges were started only there, and on another site its levels may differ.", "The remaining notes are on the crystal's structure and ground state.", "r²SCAN+rVV10 puts Cu's and Ag's filled d levels too high, so such a compound's gap is typically 0.6 to 1.1 eV too narrow, and can close."], "caution": "The crystal's structure or ground state is in some doubt; see the notes after the results.", "values": {"host_band_gap_eV": 2.26, "stable_charges": [1, 0, -1], "transition_levels": [{"charges": "+1/0", "above_valence_band_eV": 0.51, "below_conduction_band_eV": 1.76}, {"charges": "0/-1", "above_valence_band_eV": 1.19, "below_conduction_band_eV": 1.07}], "formation_energy_with_fermi_level_at_valence_band_top_eV": {"+1": 0.6, "0": 1.11, "-1": 2.3}, "formation_energy_with_fermi_level_in_mid_gap_eV": 1.11, "growth_for_these_energies": {"favours_the_defect": "most", "chemical_potentials_from_elements_at_0_K_eV": {"As": -0.14, "Se": -0.13}, "in_equilibrium_with": ["solid As₂Se₃ from the Materials Project", "solid Cu₂P₇ from the Materials Project", "solid CuAl₅Se₈ (structure by analogy)", "solid CuP₂Se from OQMD"]}, "unpaired_electrons": {"+1": 0, "0": 1, "-1": 0}, "capture_of_a_carrier": {"charge_before": -1, "captures": "hole", "zero_phonon_line_eV": 1.19, "relaxation_energy_eV": 0.41, "mean_phonon_energy_meV": 15, "huang_rhys_factor": 27.8, "classical_barrier_to_nonradiative_capture_eV": 0.38, "emission_peak_if_radiative_eV": 0.78, "emission_width_at_300_K_eV": 0.35}}, "structure": {"cell": {"a": 6.299, "c": 20.07}, "sites": [["Cu", "3a", 0, 0, 0], ["Al", "3a", 0, 0, 0.4033], ["P", "3a", 0, 0, 0.6747], ["P", "3a", 0, 0, 0.7848], ["Se", "9b", 0.0105, 0.3477, 0.1454], ["Se", "9b", 0.0252, 0.6497, 0.9774]], "relaxed_in": "r²SCAN+rVV10", "starting_structure": "a calculated one from the Materials Project"}, "ground_state": {"method": "r²SCAN+rVV10", "program": "our DFT code", "energy_above_hull_meV_per_atom": 0, "magnetic_order": "none"}, "notes_on_the_results": {"notes": ["Aligned by the mean electrostatic potential, HSE06's valence-band top lies 0.41 eV below r²SCAN+rVV10's, and its conduction-band bottom 0.21 eV above r²SCAN+rVV10's, whose gap is 1.65 eV with the supercell's settings. Unless it is said below, a deep level stays put while those edges move, so its depth changes by that edge's shift.", "At a charge of −1, it has 1 P at 2.25 Å, 1 Cu at 2.46 Å and 1 Al at 2.57 Å, where Se had 1 P at 2.22 Å, 1 Cu at 2.33 Å and 1 Al at 2.65 Å, and one Cu atom has moved 1.3 Å off its site. At a charge of 0, with one unpaired electron and 60% of the atoms' spin on one Cu and one As, it has 1 P at 2.27 Å, 1 Cu at 2.53 Å and 1 Al at 2.58 Å, where Se had 1 P at 2.22 Å, 1 Cu at 2.33 Å and 1 Al at 2.65 Å, and lies 0.4 Å off the site, and one Cu atom has moved 1.4 Å off its site. At a charge of +1, it has 1 P at 2.31 Å, 1 Cu at 2.50 Å and 1 Al at 2.62 Å, where Se had 1 P at 2.22 Å, 1 Cu at 2.33 Å and 1 Al at 2.65 Å, and lies 0.4 Å off the site, and one Cu atom has moved 1.2 Å off its site.", "At a charge of −1 the defect can capture a hole from the valence-band top, which frees 1.19 eV. The atoms then move, by 5.1 amu^½ Å in mass-weighted distance, and give 0.41 eV to phonons, so the emission peaks at 0.78 eV. Of that relaxation, 0.04 eV is the correction for the cell's size, mostly for the ions' polarisation beyond it. The motion and its forces are only those within the cell. By the forces that set off that motion, the phonons' mean energy is 15 meV, and so the Huang–Rhys factor is 28. That makes the band 0.18 eV wide at half its height in the cold, and 0.35 eV at 300 K. The two states' parabolas cross 0.38 eV up, which is the classical barrier to capture without light. Any error in HSE06's gap passes into these energies. Stiff modes rule the phonons' mean energy, so the Huang–Rhys factor is a lower bound. The hole is taken from its band's edge, though by this method it first traps itself in this crystal, by 0.57 eV, which would lower the zero-phonon line by as much. In our tests in GaN, this method's emission peaks were 0.15 to 0.9 eV too low.", "By this method, the last hole at a charge of +1 is bound hardly more deeply, if at all, than one that traps itself in the perfect crystal, which gains 0.57 eV with its self-interaction avoided. So it may belong or pass to the host, and that charge may not be stable. Only the nearest neighbours are listed, so longer bonds may be left out.", "The remaining notes are on the crystal's structure and ground state.", "The crystal's relaxation moved far from the starting structure."]}, "run_times": {"this_property": ["Our DFT code, r²SCAN single point, 2 runs (10 atoms): 11 s (50 k-points) and 23 s (196 k-points) on 4 vCPUs (AMD EPYC).", "Our DFT code, r²SCAN single point with band energies, 4 runs (10 atoms): from 14 s (50 k-points, bands at 25 k-points) to 20 s (50 k-points, bands at 64 k-points) on 4 vCPUs (AMD EPYC), summing to 66 s.", "Our DFT code, HSE06 single point with band energies (10 atoms, 50 k-points, bands at 3 k-points): 74 s on 16 vCPUs (Intel Xeon).", "Our DFT code, r²SCAN DFPT Γ-point phonons, permittivity and Born charges with their ground state (10 atoms, 81 k-points, further k-points of its own for the field's response): 62 s on 16 vCPUs (AMD EPYC).", "pydefect, finite-size charge corrections, 11 runs: 2 to 6 s each on 4 vCPUs (AMD EPYC), summing to 30 s.", "Its runs, timed or not, include those on the perfect crystal, and any on an element, but not those behind its hull of competing phases."]}}